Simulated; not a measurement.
{"formula": "Ti6IrPd", "space_group": "I4/mmm", "property": "plasma frequency and Fermi velocity", "method": {"name": "r²SCAN", "program": "The DFT code and BoltzTraP2 26.3.1", "known_error": "In our tests on 28 metals, its plasma frequencies missed the measured ones by 13% in the median and were mostly too high, most of all in the magnets Fe and FeSn, at 1.7 and 2.6 times the measured."}, "notes": ["BoltzTraP2 interpolated the bands from 2616 irreducible k-points. The sums over the Fermi surface are at 300 K, without spin–orbit coupling. The plasma frequency is Drude's, unscreened. All electrons are taken to have one mean free path λ, which isn't calculated. Correlations that make electrons heavier are left out."], "caution": "The crystal's structure or ground state is in some doubt; see the notes after the results.", "values": {"plasma_frequency_eV": 3.32, "rms_fermi_velocity_1e5_m_per_s": 2.6, "resistivity_times_mean_free_path_1e-16_ohm_m2": 12.5, "lowest_plasma_frequency_eV": 2.52, "highest_plasma_frequency_eV": 3.66, "resistivity_times_mean_free_path_along_best_axis_1e-16_ohm_m2": 10.5, "resistivity_times_mean_free_path_along_worst_axis_1e-16_ohm_m2": 20.8}, "structure": {"cell": {"a": 4.378, "c": 13.344}, "sites": [["Ti", "4e", 0, 0, 0.2487], ["Ti", "8g", 0, 0.5, 0.1185], ["Ir", "2a", 0, 0, 0], ["Pd", "2b", 0, 0, 0.5]], "relaxed_in": "r²SCAN", "starting_structure": "a calculated one from the Alexandria database"}, "ground_state": {"method": "r²SCAN", "program": "dft", "energy_above_hull_meV_per_atom": 55, "magnetic_order": "none"}, "notes_on_the_results": {"notes": ["The plasma frequency is 3.66 eV in the ab plane and 2.52 along c, with a root mean square of 3.32. On their own k-mesh, these sums have 0.99 states per eV and atom at the Fermi level.", "The resistivity times λ is 10.5 × 10⁻¹⁶ Ω m² in the ab plane and 20.8 along c, with a harmonic mean of 12.5.", "The remaining notes are on the crystal's structure and ground state.", "Another structure of this formula, one from OQMD in space group Pm-3, lies 54 meV per atom below the crystal."]}, "run_times": {"this_property": ["r²SCAN single point with band energies, 2 runs (8 atoms, 400 k-points): 25 s (bands at 65 k-points) and 36 s (bands at 161 k-points) on 4 vCPUs (Intel Xeon).", "r²SCAN single point with band energies, 8 runs (8 atoms, 400 k-points): from 8 s (bands at 320 k-points) to 26 s (bands at 1,308 k-points) on 16 vCPUs, summing to 1.8 min.", "BoltzTraP2, band interpolation and Boltzmann transport, 5 runs (8 atoms, 7 bands): from 4 s (65 irreducible k-points) to 52 s (2,616 irreducible k-points) on 4 vCPUs (Intel Xeon), summing to 74 s.", "Together these used 37 vCPU-minutes."]}}